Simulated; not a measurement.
{"formula": "Tl2Ba3I8", "space_group": "C2/m", "property": "orbital make-up of the electronic states", "method": {"name": "r²SCAN+rVV10, with Löwdin's projections of the states", "program": "our DFT code", "known_error": "In our tests on 61 crystals, our DFT code and VASP agreed within 0.05 eV on a centre and 1 point on a share nine times in ten, but another choice of orbitals often changes a share by 10 to 60% of itself, and typically moves a centre by 0.1 eV, or by 0.3 for an early metal's d and 0.7 for a metal's p."}, "notes": ["Our DFT code projects the states on free atoms' orbitals, made orthogonal by Löwdin's method, and our own script averages over energy, so counts and shares are approximate.", "A shell's centre is the mean energy of the middle 80% of its filled states, over all its element's atoms, and its marks are the means around their 10% and 90% points. Its count includes its share of the bonds, so a formally empty shell has one too.", "Energies are from the valence-band top, and states are counted down to −17 eV. A shell may have gaps between its marks, so its centre is a mean and needn't be a level. Weight in a distant band can pull a mark far out, and the centre too.", "The shares of the highest filled and the lowest empty state are means over any states that are degenerate with them. Those within 0.3 eV can differ, since a flatter band nearby can outweigh that state.", "The rest of the states lies in shells that aren't named, such as most elements' outer s, or in no orbital, as between the atoms. Most metals' empty p shells aren't projected on, so their neighbours' counts and shares take in part of that weight.", "The empty d shell of Ba is projected on for the shares, and not for the counts.", "The d shell of Ba is wide enough to take in part of the neighbours' states, so its weight in the filled states can be too high.", "These states are calculated without spin–orbit coupling, which would split Ba 5p, I 5p and Tl 6p.", "The remaining notes are on the crystal's structure and ground state.", "Without spin–orbit coupling, the gap in r²SCAN+rVV10 of a halide of Tl or Pb is typically about 10% too narrow.", "With spin–orbit coupling a gap in r²SCAN+rVV10 is usually too narrow, so it needn't be nearer the real one than the gap without."], "caution": "The crystal's structure or ground state is in some doubt; see the notes after the results.", "values": {"filled_shells": {"Tl 6s": {"electrons_per_atom": 2.0, "centre_eV": -3.77, "lower_mark_eV": -4.5, "upper_mark_eV": -0.2}, "Tl 6p": {"electrons_per_atom": 0.9, "centre_eV": null, "lower_mark_eV": null, "upper_mark_eV": -1.1}, "Ba 5p": {"electrons_per_atom": 6.0, "centre_eV": -12.33, "lower_mark_eV": -12.6, "upper_mark_eV": -11.3}, "I 5p": {"electrons_per_atom": 5.6, "centre_eV": -1.19, "lower_mark_eV": -1.9, "upper_mark_eV": -0.5}}, "shares_within_0.3_eV_of_the_valence_band_top_percent": {"I 5p": 76, "Tl 6s": 18, "Ba 5d": 3, "Tl 6p": 1, "the rest": 2}, "shares_within_0.3_eV_of_the_conduction_band_bottom_percent": {"Tl 6p": 52, "Ba 5d": 30, "I 5p": 7, "the rest": 12}, "shares_of_the_highest_filled_state_percent": {"I 5p": 78, "Tl 6s": 19, "Ba 5d": 1, "Tl 6p": 1, "the rest": 1}, "shares_of_the_lowest_empty_state_percent": {"Tl 6p": 55, "Ba 5d": 26, "I 5p": 4, "the rest": 15}}, "structure": {"cell": {"a": 14.975, "b": 10.245, "c": 8.599, "beta": 90.06}, "sites": [["Tl", "4i", 0.2841, 0, 0.9935], ["Ba", "2a", 0, 0, 0], ["Ba", "4h", 0, 0.2527, 0.5], ["I", "4i", 0.126, 0, 0.3339], ["I", "4i", 0.3716, 0, 0.6389], ["I", "8j", 0.1324, 0.2276, 0.8255]], "relaxed_in": "r²SCAN+rVV10", "starting_structure": "a calculated one from the Alexandria database"}, "ground_state": {"method": "r²SCAN+rVV10", "program": "our DFT code", "energy_above_hull_meV_per_atom": 107, "magnetic_order": "none"}, "notes_on_the_results": {"notes": ["Part of Tl 6p lies far down, among the s bands, which pull its lower mark down to −11.4 eV, and can pull its centre too, which comes out at −3.12 eV, so neither is given as a value.", "The highest energy at which Ba 5p holds most of the states is −12.22 eV, and the next band begins 0.60 eV above that.", "The remaining notes are on the crystal's structure and ground state.", "The crystal's relaxation moved far from the starting structure."]}, "run_times": {"this_property": ["Our DFT code, r²SCAN+rVV10 single point with density of states, 2 runs (13 atoms, 3×3×3 k-mesh, 7×7×7 k-mesh for the density of states): 85 to 96 s each on 16 vCPUs (Intel Xeon).", "Of these, the runs added for the analysis of the shells (methods run: r²SCAN+rVV10) used 23 vCPU-minutes.", "Of these, the runs added for the analysis of the band edges (methods run: r²SCAN+rVV10) used 26 vCPU-minutes.", "A calculation may also rest on runs that weren't added for it."]}}